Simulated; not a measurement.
{"reaction": "[Hg(NH₃)₂(H₂O)₂]²⁺ + NH₃ ⇌ [Hg(NH₃)₃(H₂O)₂]²⁺", "what": "Binding of NH₃, to give Hg(II) with 3 × ammonia, at a net charge of +2", "ligand": {"name": "ammonia", "as_a_neutral_molecule": "NH₃", "SMILES_without_its_movable_protons,_and_with_its_donors_numbered": "[NH3:1]"}, "about": "An equilibrium in water at 25 °C and infinite dilution, of the sort that decides what wet etches, cleans and polishes dissolve and keep in solution. A complex here has one central atom, and is given in its lowest form found, with whatever number of bound waters that has. Ions and ligands are crossed to fill series, so many of these species would really precipitate, polymerise or react further, or form too slowly to be seen, and none of that is considered.", "series": ["Binding of NH₃, to give M(II) with 3 × ammonia, at a net charge of +2", "Binding of L, with a charge of 0, to give Hg(II) with 3 × L, at a net charge of +2", "Binding of NH₃, to give Hg(II) with n × ammonia, at a net charge of +2"], "method": {"solvent": "There are two models of the water, both inside a continuum. The fuller one gives each solute 12 explicit outer waters, beyond any that are bound to its centre. The other has no outer waters. The continuum has no hydrogen bonds, and hydrates small or highly charged ions too weakly, so without outer waters a reaction that neutralises charge is often too favourable by many powers of ten.", "structures": "The learned potential OrbMol-v2, with a cheap continuum and corrections from DFT, searched the number of bound waters, the donors, the protons' places, the shape and the conformation. The lowest forms were then relaxed in B3LYP-D4 by PySCF, in C-PCM water with SMD's radii, with def2-SVP on H to F, def2-TZVP on heavier atoms (less the main groups' f functions), and diffuse functions on N, chalcogens and halogens. They were ranked by their free energy in ωB97M-V, the main method, less 8 kJ/mol for each bound water, which is our estimate of its gain from outer waters. The lowest was given outer waters, as were any close second and any likely form with one or two more bound waters, which may last only among outer ones. The lowest of those was then taken, by that method and the potential's vibrations, or by DFT's own where those were in doubt. It's used in every method. The model with no outer waters uses the form from which that cluster was begun, which needn't be its own lowest. Except under its clusters, a species is described below as it is with no outer waters.", "outer_waters": "The learned potential searched about 250 arrangements of the outer waters on that form, and B3LYP-D4 relaxed the whole of the likeliest cluster in which the solute keeps its protons and ligands. Its vibrations are from one-sided differences of DFT's forces, less the potential's estimate of their anharmonic error. A solute X has the chemical potential of X(H₂O)₁₂, less that of (H₂O)₁₂ at a twelfth of the liquid's concentration. One minimum so stands for the liquid's many arrangements. Bound waters may come off as it relaxes, which leaves more than 12 outer ones, and those further ones are subtracted at water's own chemical potential. The solute's conformation isn't searched again among the waters, so it may keep an inner hydrogen bond that they would really open. A free ligand, or an ion with only water's ligands, usually has the mean of two or three independent searches. Any CCSD(T) value with outer waters is ωB97M-V's, plus what CCSD(T) changes in the reaction without them, in which each proton is for this counted as H₃O⁺ less H₂O. There is none if a species has another form among the waters.", "free_energies": "All methods share the terms for nuclear motion: a rigid rotor with B3LYP-D4's unscaled harmonic vibrations, from differences of its forces, with Grimme's free-rotor entropy for modes under about 100 cm⁻¹. Small imaginary wavenumbers, which waters' nearly free turns often give, count as real. The terms include the spin's multiplicity and the symmetry number, which for a complex and its clusters is that of its donors on the nearest ideal polyhedron, halved if it's chiral and its ligand isn't. A linear complex has the whole molecule's, if that is larger. Other forms, conformers and orbital degeneracy aren't counted. Solutes are at 1 mol/L, and water is the pure liquid.", "energies": "Final energies are single points by PySCF, in the def2-TZVPD basis with density fitting, in SMD's continuum of water at 25 °C, with SMD18's radii for Br and I and at least 2 Å for each metal. Elements past Kr have def2's scalar-relativistic core potentials, and there is no other relativity, no spin–orbit coupling and no counterpoise correction. The second continuum is C-PCM, with 1.2 times the van der Waals radii (1.32 Å for H, and at least 2.4 Å for metals) and no surface tensions. The values in a vacuum are on the same structures. There most ions with two or more negative charges don't bind their last electrons, which only the basis holds in. CCSD(T) is a composite estimate of its basis limit in a vacuum, with ωB97M-V's solvation energy added: Hartree–Fock in quadruple zeta, MP2's correlation extrapolated from triple and quadruple zeta (both by PySCF), and Psi4's DLPNO-CCSD(T) less its local MP2 in triple zeta, with its normal cut-offs, but for a tight one on pairs and looser ones on triples. The bases are jun-cc-pV(n+d)Z for H, B to F and Al to Cl, cc-pwCVnZ for the d block, and aug-cc-pwCVnZ less its highest diffuse shell for the heavier p block, with core potentials from Cu on. The d block's outer cores and the heavier p block's d shells are correlated, and other cores are frozen. On 14 small reactions of ours, the local approximation was 0.014 eV (0.6% of their mean size) from canonical CCSD(T) on average, and at most 0.04 eV (3%), and bound every complex a little too weakly.", "water": "With outer waters, a water molecule's chemical potential is the step from (H₂O)₁₂ to (H₂O)₁₃, by the means of about 16 searches of each. Without them, it's that of one molecule in the continuum, at 55.34 mol/L.", "properties": "Charges, spins and Wiberg's bond orders are of ωB97M-V's orbitals in SMD, in intrinsic atomic orbitals that are built on the free atoms' Hartree–Fock orbitals. The frontier levels are that calculation's too, where the lowest empty one is often a diffuse state, and the dipole is about the centre of mass.", "tests": "Of 464 species that were searched again with twice the starts, 13 came out over 14 kJ/mol lower with outer waters, which is 2.5 powers of ten in a constant, and 13 as much higher. The largest fall was 25 kJ/mol. Of 925 searches of outer waters on ions that had several, 1 ended over 25 kJ/mol above their middle one, or the lower of two. Such a stray is left out, but wouldn't be noticed in a complex with a ligand, which nearly always has only one. In 189 reactions with no outer waters, ωB97M-V/def2-QZVPPD was 2.9 kJ/mol from the main method on average (4.2% of their free energies' mean size). In 189 reactions with no outer waters, ωB97M-V by Psi4 was 0.9 kJ/mol from the main method on average (1.3% of their free energies' mean size).", "runs": "The runs below include those on rival forms, whose warnings needn't apply to the forms that are used."}, "results": [{"model": "with 12 outer waters", "equation": "[Hg(NH₃)₂(H₂O)₂]²⁺ + NH₃ ⇌ [Hg(NH₃)₃(H₂O)₂]²⁺", "known_error": "Against 553 binding constants that were measured, or follow from measured constants, ωB97M-V's values with 12 outer waters were 2.5 powers of ten off on average (50% of their mean size), with a mean error of +1.8. The other methods' average misses were: PBE0-D3(BJ) 3.3, r²SCAN-D4 2.9, CCSD(T) 2.5 (on 131). Between like-charged cases that differ only in the ion or the ligand, the 2741 changes were off by 67% of their measured mean size, and 92% of the 1754 of a power of ten or more had the right sign. Within one oxidation state, the 2708 changes were off by 67% of their measured mean size, and 92% of the 1736 of a power of ten or more had the right sign. The check of ωB97M-V, whose marks were 2 powers of ten, 50% and 85%, was missed. For the 270 with a ligand that we class, like this one, as binding by one donor, the mean error was +0.3, with a standard deviation of 1.9. For the 78 with this case's charges, the mean error was +2.4, with a standard deviation of 1.8. For the 16 with this ion, the mean error was +0.4, with a standard deviation of 3.3. For the 23 with this ligand, the mean error was +1.3, with a standard deviation of 1.1.", "scatter": "Independent searches of one solute's outer waters scatter by about 6 kJ/mol, which here is a standard deviation of about 1.5 in the value.", "log₁₀ K of binding": {"ωB97M-V": 3.2, "PBE0-D3(BJ)": 2.6, "r²SCAN-D4": 2.1}, "agreement": "The 3 methods agree in sign, and span 1.1, or 34% of ωB97M-V's value. They share the structures and the model of the water, whose errors aren't in that spread."}, {"model": "with no outer waters", "equation": "[Hg(NH₃)₂(H₂O)₃]²⁺ + NH₃ ⇌ [Hg(NH₃)₃(H₂O)₂]²⁺ + H₂O", "known_error": "Against 553 binding constants that were measured, or follow from measured constants, ωB97M-V's values with no outer waters were 9.3 powers of ten off on average (185% of their mean size), with a mean error of +9.3. The other methods' average misses were: PBE0-D3(BJ) 10.0, r²SCAN-D4 10.1, LC-ωPBE-D3(BJ) 10.4, CCSD(T) 9.1 (on 188). Between like-charged cases that differ only in the ion or the ligand, the 2741 changes were off by 121% of their measured mean size, and 93% of the 1754 of a power of ten or more had the right sign. Within one oxidation state, the 2708 changes were off by 120% of their measured mean size, and 93% of the 1736 of a power of ten or more had the right sign. The check of ωB97M-V, whose marks were 2 powers of ten, 50% and 85%, was missed. For the 270 with a ligand that we class, like this one, as binding by one donor, the mean error was +6.9, with a standard deviation of 5.1. For the 78 with this case's charges, the mean error was +4.3, with a standard deviation of 3.5. For the 16 with this ion, the mean error was +5.6, with a standard deviation of 5.1. For the 23 with this ligand, the mean error was +3.0, with a standard deviation of 1.5.", "log₁₀ K of binding": {"ωB97M-V": 3.4, "PBE0-D3(BJ)": 2.9, "r²SCAN-D4": 2.2, "LC-ωPBE-D3(BJ)": 3.6, "CCSD(T)": 2.8}, "agreement": "The 5 methods agree in sign, and span 1.4, or 41% of ωB97M-V's value. They share the structures and the model of the water, whose errors aren't in that spread.", "in_another_continuum": {"ωB97M-V in C-PCM": 4.1}}], "free_energy's_parts_kJ_per_mol": {"ωB97M-V energy in a vacuum": -63.0, "ωB97M-V SMD solvation": 28.3, "B3LYP-D4 nuclear motion, with spin and symmetry": 15.5, "total with no outer waters": -19.2, "ωB97M-V change to the model with outer waters": 1.2, "total with 12 outer waters": -18.0}, "species": [{"species": "[Hg(NH₃)₂(H₂O)₃]²⁺", "spin": "singlet", "coordination_number": 5, "shape": "trigonal bipyramidal", "opposite_each_other": ["NH₃ and NH₃"], "bonds_to_the_centre": [{"donor": "NH₃", "B3LYP-D4_lengths_Å": [2.117, 2.118], "ωB97M-V_bond_orders": [0.39, 0.39]}, {"donor": "H₂O", "B3LYP-D4_lengths_Å": [2.684, 2.702, 2.72], "ωB97M-V_bond_orders": [0.03, 0.03, 0.03]}], "ωB97M-V_charges_e": {"Hg": 1.39, "NH₃, on average": 0.27, "H₂O, on average": 0.02}, "most_positive_proton": {"on": "O", "ωB97M-V_charge_e": 0.422, "B3LYP-D4_bond_length_Å": 0.971}, "ωB97M-V_levels_eV": {"highest filled": -10.977, "lowest empty": 0.199}, "ωB97M-V_dipole_D": 6.18, "ωB97M-V_SMD_solvation_energy_kJ_per_mol": -884.4, "CCSD_T1_diagnostic": 0.0116, "B3LYP-D4_zero_point_energy_kJ_per_mol": 383.8, "symmetry_number": 6, "searched": {"relaxations by the learned potential": 352, "constitutions ranked by DFT": 14, "forms that DFT began to relax": 11}, "other_forms": [{"form": "[Hg(NH₃)₂(H₂O)₂]²⁺", "spin": "singlet", "shape": "seesaw", "donors": {"NH₃": 2, "H₂O": 2}, "free_energy_above_it_with_no_outer_waters_kJ_per_mol": {"ωB97M-V": -7.3, "PBE0-D3(BJ)": -7.8, "r²SCAN-D4": -5.0, "LC-ωPBE-D3(BJ)": -9.8}}, {"form": "[Hg(NH₃)₂(H₂O)]²⁺", "spin": "singlet", "shape": "T-shaped", "donors": {"NH₃": 2, "H₂O": 1}, "free_energy_above_it_with_no_outer_waters_kJ_per_mol": {"ωB97M-V": -7.0, "PBE0-D3(BJ)": -9.5, "r²SCAN-D4": -2.9, "LC-ωPBE-D3(BJ)": -12.2}}, {"form": "[Hg(NH₃)₂]²⁺", "spin": "singlet", "shape": "linear", "donors": {"NH₃": 2}, "free_energy_above_it_with_no_outer_waters_kJ_per_mol": {"ωB97M-V": -3.8, "PBE0-D3(BJ)": -7.6, "r²SCAN-D4": 2.7, "LC-ωPBE-D3(BJ)": -11.3}}], "its_clusters_with_outer_waters": [{"its_form_in_this_cluster": {"form": "[Hg(NH₃)₂(H₂O)₂]²⁺", "spin": "singlet", "shape": "seesaw", "donors": {"NH₃": 2, "H₂O": 2}}, "hydrogen_bonds_given_to_the_outer_waters": 8, "hydrogen_bonds_taken_from_them": 1, "ωB97M-V_charge_on_them_e": 0.37, "B3LYP-D4_bonds_to_the_centre_Å": {"NH₃": [2.105, 2.107], "H₂O": [2.699, 2.78]}, "ωB97M-V_chemical_potential_less_that_with_no_outer_waters_kJ_per_mol": 1.1}]}, {"species": "NH₃", "spin": "singlet", "most_positive_proton": {"on": "N", "ωB97M-V_charge_e": 0.304, "B3LYP-D4_bond_length_Å": 1.023}, "ωB97M-V_most_negative_donor's_charge_e": -0.91, "ωB97M-V_levels_eV": {"highest filled": -10.225, "lowest empty": 1.528}, "ωB97M-V_dipole_D": 2.06, "ωB97M-V_SMD_solvation_energy_kJ_per_mol": -13.8, "CCSD_T1_diagnostic": 0.0081, "B3LYP-D4_zero_point_energy_kJ_per_mol": 88.7, "symmetry_number": 3, "searched": {"relaxations by the learned potential": 88, "constitutions ranked by DFT": 1, "forms that DFT began to relax": 1}, "its_clusters_with_outer_waters": [{"hydrogen_bonds_given_to_the_outer_waters": 0, "hydrogen_bonds_taken_from_them": 1, "ωB97M-V_charge_on_them_e": -0.11, "ωB97M-V_chemical_potential_less_that_with_no_outer_waters_kJ_per_mol": 13.4}, {"hydrogen_bonds_given_to_the_outer_waters": 0, "hydrogen_bonds_taken_from_them": 1, "ωB97M-V_charge_on_them_e": -0.12, "ωB97M-V_chemical_potential_less_that_with_no_outer_waters_kJ_per_mol": 7.4}, {"hydrogen_bonds_given_to_the_outer_waters": 1, "hydrogen_bonds_taken_from_them": 1, "ωB97M-V_charge_on_them_e": -0.1, "ωB97M-V_chemical_potential_less_that_with_no_outer_waters_kJ_per_mol": 12.0}]}, {"species": "[Hg(NH₃)₃(H₂O)₂]²⁺", "spin": "singlet", "coordination_number": 5, "shape": "trigonal bipyramidal", "opposite_each_other": ["H₂O and H₂O"], "bonds_to_the_centre": [{"donor": "NH₃", "B3LYP-D4_lengths_Å": [2.211, 2.215, 2.326], "ωB97M-V_bond_orders": [0.3, 0.29, 0.18]}, {"donor": "H₂O", "B3LYP-D4_lengths_Å": [2.699, 2.705], "ωB97M-V_bond_orders": [0.04, 0.04]}], "ωB97M-V_charges_e": {"Hg": 1.42, "NH₃, on average": 0.18, "H₂O, on average": 0.03}, "most_positive_proton": {"on": "O", "ωB97M-V_charge_e": 0.421, "B3LYP-D4_bond_length_Å": 0.97}, "ωB97M-V_levels_eV": {"highest filled": -10.893, "lowest empty": 0.144}, "ωB97M-V_dipole_D": 0.73, "ωB97M-V_SMD_solvation_energy_kJ_per_mol": -839.1, "CCSD_T1_diagnostic": 0.0112, "B3LYP-D4_zero_point_energy_kJ_per_mol": 418.9, "symmetry_number": 6, "searched": {"relaxations by the learned potential": 352, "constitutions ranked by DFT": 12, "forms that DFT began to relax": 11}, "other_forms": [{"form": "[Hg(NH₃)₃(H₂O)]²⁺", "spin": "singlet", "shape": "tetrahedral", "donors": {"NH₃": 3, "H₂O": 1}, "free_energy_above_it_with_no_outer_waters_kJ_per_mol": {"ωB97M-V": -5.1, "PBE0-D3(BJ)": -7.3, "r²SCAN-D4": -4.7, "LC-ωPBE-D3(BJ)": -8.0}}, {"form": "[Hg(NH₃)₃]²⁺", "spin": "singlet", "shape": "T-shaped", "donors": {"NH₃": 3}, "free_energy_above_it_with_no_outer_waters_kJ_per_mol": {"ωB97M-V": -4.8, "PBE0-D3(BJ)": -10.1, "r²SCAN-D4": -4.4, "LC-ωPBE-D3(BJ)": -10.6}}], "B3LYP-D4_harmonic_wavenumbers_cm⁻¹": "52i 28 28 32 38 42 44 47 59 60 82 125 143 145 267 271 297 302 307 380 394 554 562 640 648 653 660 1164 1206 1210 1571 1572 1573 1574 1574 1574 1579 1579 3453 3454 3458 3568 3568 3568 3568 3577 3578 3763 3765 3842 3843", "B3LYP-D4_atoms_Å": "Hg 0.000 0.000 0.000; N -0.988 -1.153 -1.613; H -0.630 -2.110 -1.663; H -1.998 -1.204 -1.456; H -0.835 -0.713 -2.525; N 2.009 0.345 0.856; H 2.489 1.107 0.369; H 1.945 0.599 1.846; H 2.596 -0.491 0.786; N -1.613 1.193 1.178; H -1.375 1.263 2.170; H -1.707 2.146 0.816; H -2.530 0.745 1.111; O 0.304 2.170 -1.575; O -0.487 -2.047 1.700; H 0.744 1.899 -2.397; H -0.581 2.451 -1.858; H -0.280 -1.753 2.601; H 0.155 -2.753 1.525", "forms_compared_with_outer_waters": {"about": "Each is from its own search, and as DFT left it. Their free energies are by ωB97M-V and the learned potential's vibrations, and are unsure by about 10 kJ/mol. ", "forms": [{"form": "[Hg(NH₃)₃(H₂O)₂]²⁺", "spin": "singlet", "shape": "square pyramidal", "donors": {"NH₃": 3, "H₂O": 2}, "free_energy_kJ_per_mol": 0}, {"form": "[Hg(NH₃)₃(H₂O)]²⁺", "spin": "singlet", "shape": "seesaw", "donors": {"NH₃": 3, "H₂O": 1}, "free_energy_kJ_per_mol": 19}]}, "its_clusters_with_outer_waters": [{"hydrogen_bonds_given_to_the_outer_waters": 8, "hydrogen_bonds_taken_from_them": 2, "ωB97M-V_charge_on_them_e": 0.26, "B3LYP-D4_bonds_to_the_centre_Å": {"NH₃": [2.168, 2.185, 2.389], "H₂O": [2.722, 2.723]}, "ωB97M-V_chemical_potential_less_that_with_no_outer_waters_kJ_per_mol": 4.3}], "the_first_cluster's_B3LYP-D4_atoms_Å": "Hg 0.000 0.000 0.000; N -1.307 -1.178 -1.294; H -1.923 -1.756 -0.706; H -1.895 -0.548 -1.849; H -0.791 -1.788 -1.932; N 1.953 0.712 0.615; H 2.261 1.494 0.016; H 1.892 1.055 1.588; H 2.656 -0.029 0.571; N -1.497 1.087 1.511; H -1.690 0.488 2.315; H -1.103 1.962 1.864; H -2.388 1.305 1.066; O -0.716 2.095 -1.584; O -0.268 -1.911 1.921; H -0.114 1.958 -2.351; H -1.623 1.813 -1.832; H -0.086 -1.432 2.767; H 0.443 -2.582 1.809; O -4.428 -0.198 0.112; H -3.842 -0.876 0.516; H -4.575 0.491 0.799; O -3.454 3.536 -0.102; H -3.392 2.825 -0.780; H -2.533 3.747 0.116; O -2.796 -2.240 1.052; H -1.897 -2.190 1.468; H -3.192 -3.068 1.359; O -4.831 2.017 1.760; H -4.315 2.633 1.186; H -4.354 1.999 2.603; O 2.512 3.088 -1.074; H 1.768 3.642 -0.741; H 3.299 3.652 -1.047; O 0.117 4.194 -0.198; H -0.317 3.470 -0.728; H -0.187 5.028 -0.586; O -3.334 1.315 -1.816; H -3.912 1.303 -2.593; H -3.741 0.694 -1.149; O 0.208 -0.481 4.196; H 0.599 0.384 3.919; H -0.608 -0.255 4.667; O 1.409 1.796 3.295; H 0.847 2.577 3.058; H 2.114 2.142 3.862; O 1.741 -3.739 1.406; H 1.674 -4.583 1.881; H 2.613 -3.392 1.652; O 1.419 1.826 -3.281; H 1.454 2.384 -4.073; H 1.928 2.320 -2.596; O -0.085 3.918 2.499; H -0.989 4.106 2.792; H -0.080 4.054 1.518"}], "run_times": ["a search by a learned potential (OrbMol-v2, with a cheap continuum), with single points and forces by B3LYP-D4 in C-PCM water in PySCF, 4 runs (18 to 22 atoms): 147 to 313 s each on 8 vCPUs (AMD EPYC, Intel Xeon).", "relaxation of the likeliest forms by B3LYP-D4 in C-PCM water, in PySCF, 4 runs (18 to 22 atoms): 139 to 418 s each on 8 vCPUs (AMD EPYC, Intel Xeon).", "a search by a learned potential (OrbMol-v2, with a cheap continuum), with single points by B3LYP-D4 in C-PCM water in PySCF, 2 runs (3 to 4 atoms): 18 to 19 s each on 8 vCPUs (AMD EPYC, Intel Xeon).", "relaxation of the likeliest forms by B3LYP-D4 in C-PCM water, in PySCF, 2 runs (3 to 4 atoms): 17 to 23 s each on 4 vCPUs (AMD EPYC).", "vibrations by B3LYP-D4 in C-PCM water, in PySCF, 6 runs (3 to 15 atoms): 5 to 407 s each on 4 vCPUs (AMD EPYC, Intel Xeon).", "def2-TZVPD single points in PySCF, in four functionals in SMD water, and in ωB97M-V also in C-PCM and a vacuum, 11 runs (3 to 21 atoms): 11 to 423 s each on 4 vCPUs (AMD EPYC, Intel Xeon).", "vibrations by B3LYP-D4 in C-PCM water, in PySCF, 3 runs (16 to 19 atoms): 127 to 261 s each on 16 vCPUs (AMD EPYC).", "a search for forms with more bound waters by a learned potential (OrbMol-v2, with a cheap continuum), with single points by B3LYP-D4 in C-PCM water in PySCF, 2 runs (21 to 22 atoms): 44 to 48 s each on 8 vCPUs (AMD EPYC, Intel Xeon).", "a search of outer waters by a learned potential (OrbMol-v2, with a cheap continuum), 8 runs (40 to 57 atoms): 514 to 1,291 s each on 32 vCPUs (AMD EPYC, Intel Xeon).", "relaxation with outer waters by B3LYP-D4 in C-PCM water, in PySCF, 8 runs (40 to 57 atoms): 252 to 1,602 s each on 16 vCPUs (AMD EPYC, Intel Xeon).", "def2-TZVPD single points in PySCF, in three functionals in SMD water, 5 runs (51 to 57 atoms): 826 to 1,207 s each on 16 vCPUs (AMD EPYC, Intel Xeon).", "vibrations with outer waters by B3LYP-D4 in C-PCM water, in PySCF, 7 runs (40 to 57 atoms): 763 to 2,425 s each on 32 vCPUs (AMD EPYC).", "def2-TZVPD single points in PySCF, in three functionals in SMD water, 3 runs (40 atoms): 663 to 699 s each on 8 vCPUs (AMD EPYC)."]}